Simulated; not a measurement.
{"formula": "BaSc2Sn2O", "space_group": "P4/mmm", "property": "orbital make-up of the electronic states", "method": {"name": "r²SCAN, with Löwdin's projections of the states", "program": "our DFT code", "known_error": "In our tests on 61 crystals, our DFT code and VASP agreed within 0.05 eV on a centre and 1 point on a share nine times in ten, but another choice of orbitals often changes a share by 10 to 60% of itself, and typically moves a centre by 0.1 eV, or by 0.3 for an early metal's d and 0.7 for a metal's p."}, "notes": ["Our DFT code projects the states on free atoms' orbitals, made orthogonal by Löwdin's method, and our own script averages over energy, so counts and shares are approximate.", "A shell's centre is the mean energy of the middle 80% of its filled states, over all its element's atoms, and its marks are the means around their 10% and 90% points. Its count includes its share of the bonds, so a formally empty shell has one too.", "What a shell has below the lowest energy that is counted, as in the 2s bands of N, O and F, is left out, so its count can be short.", "Energies are from the Fermi level, and states are counted down to −12 eV, or −17 for Ba 5p and Sn 5s. A shell may have gaps between its marks, so its centre is a mean and needn't be a level. Weight in a distant band can pull a mark far out, and the centre too.", "Densities of states are of both spins, and are converged to about 5%, except beside narrow peaks and in dips. Those at the Fermi level are averaged over about 0.1 eV, so beside a steep edge they take in its tail.", "The rest of the states lies in shells that aren't named, such as most elements' outer s, or in no orbital, as between the atoms. Most metals' empty p shells aren't projected on, so their neighbours' counts and shares take in part of that weight.", "The empty d shell of Ba is projected on for the shares, and not for the counts.", "The d shells of Ba and Sc are wide enough to take in part of the neighbours' states, so their weight in the filled states and at the Fermi level can be too high.", "These states are calculated without spin–orbit coupling, which would split Ba 5p and Sn 5p."], "structure": {"cell": {"a": 4.589, "c": 6.738}, "sites": [["Ba", "1a", 0, 0, 0], ["Sc", "2e", 0, 0.5, 0.5], ["Sn", "2h", 0.5, 0.5, 0.2177], ["O", "1b", 0, 0, 0.5]], "relaxed_in": "r²SCAN", "starting_structure": "a calculated one from the Alexandria database"}, "values": {"filled_shells": {"Ba 5p": {"electrons_per_atom": 6.0, "centre_eV": -13.2, "lower_mark_eV": -13.4, "upper_mark_eV": -12.6}, "Sc 3d": {"electrons_per_atom": 1.6, "centre_eV": -2.1, "lower_mark_eV": -5.6, "upper_mark_eV": -0.3}, "Sn 5s": {"electrons_per_atom": 1.5, "centre_eV": -7.12, "lower_mark_eV": -8.2, "upper_mark_eV": -4.8}, "Sn 5p": {"electrons_per_atom": 3.4, "centre_eV": -1.51, "lower_mark_eV": -3.9, "upper_mark_eV": -0.4}, "O 2p": {"electrons_per_atom": 5.0, "centre_eV": -4.39, "lower_mark_eV": -5.1, "upper_mark_eV": -3.4}}, "states_at_the_fermi_level_per_eV_per_atom": 0.31, "mean_states_per_eV_per_atom_in_ranges_from_the_fermi_level": {"−1.5 to 0 eV": 0.68, "−0.3 to 0 eV": 0.47, "0 to 0.3 eV": 0.22, "0 to 1.5 eV": 0.35}, "shares_at_the_fermi_level_percent": {"Sc 3d": 46, "Sn 5p": 38, "Ba 5d": 7, "Sn 5s": 3, "O 2p": 2, "the rest": 4}, "states_at_the_fermi_level_per_eV_per_atom_of_its_element": {"Ba 5d": 0.13, "Sc 3d": 0.43, "Sn 5s": 0.024, "Sn 5p": 0.35, "O 2p": 0.034}}, "ground_state": {"method": "r²SCAN", "program": "our DFT code", "energy_above_hull_meV_per_atom": 91, "magnetic_order": "none"}, "notes_on_the_results": {"notes": ["Within 1.5 eV of the Fermi level the density of states, per eV and atom and averaged over about 0.1 eV, is highest (1.43) at −1.05 eV. It stays above half of that from −1.23 to −0.83 eV. Within 1.5 eV of the Fermi level it is lowest (0.17) at +0.30 eV."]}, "run_times": {"this_property": ["Our DFT code, r²SCAN single point with density of states, 2 runs (6 atoms, 384 k-points, 1,960-point k-mesh for the density of states): 52 to 55 s each on 4 vCPUs (Intel Xeon).", "Of these, the runs added for the analysis of the shells (methods run: r²SCAN) used 3.7 vCPU-minutes.", "Of these, the runs added for the analysis of the Fermi level (methods run: r²SCAN) used 3.5 vCPU-minutes.", "A calculation may also rest on runs that weren't added for it."]}}